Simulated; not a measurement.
{"case": "W in place of Ti at the interface of C54-TiSi₂(311) on Si(111)", "method": "The results below are calculated by density functional theory, and not measured. Each follows the name of its functional. The learned potential PET-MAD relaxed 245 starting structures. From its lowest, r²SCAN in our DFT code (PAW, 500 eV, Gaussian smearing of 0.1 eV) relaxed 13 to 0.02 eV/Å on a shifted 3×2 k-mesh, and gave the listed sites' values on 6×4. The slab has a dipole correction. Its two ends are held, at the distance that PET-MAD's relaxation or else the clean cell gave, unless r²SCAN's stress across it was over 0.3 GPa and so reset that. HSE06, also in our DFT code, ran on the whole cell at r²SCAN's structures. Its value is its difference from r²SCAN on 4×3, added to r²SCAN's. Taking that on 3×2 instead moves the energies and shifts that are given by up to 0.01 eV. For 3 of HSE06's sites our DFT code warned that a state with a gap or unpaired electrons might lie lower, which wasn't pursued. Band edges are the bulk crystal's in the same functional, placed in the cell by the potential at its atoms. For the lower density, only each region's lowest site, and any undistorted rival of a distorted one, were relaxed again by r²SCAN in a wider cell, with spin where they had it and values on 2×3. The meshes leave a change of under about 0.03 eV between the densities unresolved. A site has spin only where a moment is given. Nothing has spin–orbit coupling.", "check_against_measurements": "This method failed its check against measurements: r²SCAN missed 14 segregation and partition energies at silicides and germanides by 0.46 eV (root mean square), against 0.28 eV for guessing zero, though nearly all of those rest on one study each and about half weren't at equilibrium. Its shifts at the lowest site missed 22 measured changes in the effective barrier, mostly at unknown densities of dopant, by 0.26 eV, against 0.29 eV for guessing no change, and had the right sign for only 11 of the 15 that were 0.1 eV or more. No measurement tested the segregation energy from the semiconductor's interior, which site is lowest, the barriers themselves, or any value in HSE06 or at the lower density.", "numerical_checks": "In 24 cases at contacts, r²SCAN single points in VASP came within 0.08 eV of our DFT code's for one segregation energy each and any shift, and a finer k-mesh moved those by up to 0.04 eV. A longer search found no lower site for that energy but for a form of Se in Si that only a dense sheet can take. A slab thinner by a fifth moved four dopants' energies at one contact by up to 0.07 eV from the semiconductor's interior and 0.13 eV from the metal's.", "limits": "This is one ordered interface at 0 K, with one dopant atom in each cell. It has no steps, dislocations, vacancies, clusters or second phases, which can dominate a real sample, and nothing tests whether so much of the dopant would dissolve.", "interface": "Calculated figures here are r²SCAN's, unless another method is named. C54-TiSi₂ (space group Fddd, with a = 8.23, b = 4.78 and c = 8.52 Å before straining) is laid with its (311) face on Si(111), and its [−1 2 1] direction along the semiconductor's [1 0 −1]. The semiconductor has r²SCAN's own lattice, and the contact is strained to fit it, by +1.2% along that direction and +4.1% across it, with a shear strain of 0.7%. That leaves it under a mean tension of 6.1 GPa, which a relaxed film lacks. That stress lowers a dopant's energy inside the contact by about 0.19 eV for each 5 Å³ that it adds, and does the opposite for one that shrinks the crystal. This orientation was picked because it fits a small cell, and needn't be the one in which a real film grows. The Si ends in a plane of 6 Si. The next plane has 8 Si and 4 Ti, and the one over it 8 Si and 4 Ti. The bonds from the semiconductor to the contact, up to 1.2 times the sum of the covalent radii, are 10 Si–Ti of 2.58 to 3.19 Å and 5 Si–Si of 2.35 to 2.54 Å. The slab has 29 Å of the semiconductor under 14 Å of the contact. The contact's far face is held on the strained crystal's sites, and is bare. Hydrogen closes every bond of the semiconductor's far face. The learned potential PET-MAD searched over where each crystal ends and how the two lie, with single atoms of Ti and Si added or removed, and r²SCAN relaxed 10 of its lowest structures. The lowest of those was taken. Short anneals with that potential then found no lower arrangement of the same atoms. The search may have missed a lower structure, and kept only abrupt ones, so any mixing or further reaction of the two crystals is left out. The structure wasn't compared with a measured one.", "definitions": "The segregation energy is that of the cell with W on the lowest site found at the interface, less that with it on the lowest found in one side's interior, both in place of Ti. It is negative where the dopant prefers the interface, which reaches from about 3.1 Å under the boundary to 4.5 Å over it. The boundary is the height at which Si, below, meets C54-TiSi₂. The energies in sites count from that lowest site at the interface. Every cell is neutral and has one dopant, so in an interior too the dopants form a sheet. Its carriers can pass to the other side, 1 to 2 nm away, so that reference isn't a bulk crystal's at a set Fermi level. The shift is the doped cell's barrier for electrons less the clean cell's, from the electrostatic potential at the deep atoms of each side, so that it includes any band bending in the first 1 to 2 nm. The barrier for holes changes by as much the other way. A barrier lies between the Fermi level and a band edge of bulk Si, and is negative where the Fermi level is in that band. W was also tried in place of Si or as an interstitial, with DFT only where the potential put that near the lowest. Sites that replace different atoms are compared at the chemical potentials that the crystals Si and TiSi₂ set.", "warnings": ["In r²SCAN the fit leaves C54-TiSi₂ under a mean tension of 6.1 GPa, which can move a misfitting dopant's energy there by tenths of an eV from a relaxed film's.", "Some of these results are doubtful; see the notes after them."], "dopant_density_in_1e14_per_cm2": 1.3, "segregation_energy_eV": {"from the interior of C54-TiSi₂": {"r2SCAN": 0.15, "HSE06": 0.16}}, "electron_barrier_shift_eV": {"r2SCAN": -0.02, "HSE06": -0.04}, "lowest_site_at_the_interface": {"relaxed_in": "r2SCAN", "place": "the second atomic layer of C54-TiSi₂", "sort": "in place of Ti", "height_over_the_boundary_A": 3.6, "neighbours": "10 Si at 2.59 to 2.82 Å and 4 Ti at 2.96 to 3.33 Å", "replaces_atom": 151}, "barriers_eV": {"r2SCAN": {"clean": {"for electrons": 0.29, "for holes": 0.49}, "doped": {"for electrons": 0.27, "for holes": 0.51}}, "HSE06": {"clean": {"for electrons": 0.42, "for holes": 0.73}, "doped": {"for electrons": 0.38, "for holes": 0.77}}}, "at_a_lower_density_in_r2SCAN": {"dopant_density_in_1e14_per_cm2": 0.43, "segregation_energy_eV": {"from the interior of C54-TiSi₂": 0.15}, "electron_barrier_shift_eV": -0.01, "neighbours_at_the_interface": "10 Si at 2.59 to 2.81 Å and 4 Ti at 2.97 to 3.33 Å"}, "over_all_sorts_of_site_in_r2SCAN": {"lowest_sort": {"at the interface": "in place of Ti", "inside Si": "as an interstitial", "inside C54-TiSi₂": "in place of Ti"}, "segregation_energy_eV": {"from the interior of Si": -3.92, "from the interior of C54-TiSi₂": 0.15}, "electron_barrier_shift_eV": -0.02}, "sites": [{"relaxed_in": "r2SCAN", "place": "the interior of Si", "sort": "as an interstitial", "height_over_the_boundary_A": -12.9, "neighbours": "10 Si at 2.43 to 2.76 Å", "counts_as_the_interface": false, "energy_eV": {"r2SCAN": 3.92}}, {"relaxed_in": "r2SCAN", "place": "the first atomic layer of C54-TiSi₂", "sort": "in place of Ti", "height_over_the_boundary_A": 1.1, "neighbours": "8 Si at 2.54 to 2.69 Å and 2 Ti at 2.89 to 3.22 Å", "replaces_atom": 128, "counts_as_the_interface": true, "energy_eV": {"r2SCAN": 0.09}, "electron_barrier_shift_eV": {"r2SCAN": 0.14}}, {"relaxed_in": "r2SCAN", "place": "the second atomic layer of C54-TiSi₂", "sort": "in place of Ti", "height_over_the_boundary_A": 3.1, "neighbours": "10 Si at 2.53 to 2.79 Å and 4 Ti at 3.09 to 3.29 Å", "replaces_atom": 134, "counts_as_the_interface": true, "energy_eV": {"r2SCAN": 0.08, "HSE06": 0.09}, "electron_barrier_shift_eV": {"r2SCAN": -0.01, "HSE06": -0.02}}, {"relaxed_in": "r2SCAN", "place": "the second atomic layer of C54-TiSi₂", "sort": "in place of Ti", "height_over_the_boundary_A": 3.6, "neighbours": "10 Si at 2.59 to 2.83 Å and 4 Ti at 3.19 to 3.35 Å", "replaces_atom": 133, "counts_as_the_interface": true, "energy_eV": {"r2SCAN": 0.12}, "electron_barrier_shift_eV": {"r2SCAN": 0.01}}, {"relaxed_in": "r2SCAN", "place": "the second atomic layer of C54-TiSi₂", "sort": "in place of Ti", "height_over_the_boundary_A": 3.6, "neighbours": "10 Si at 2.59 to 2.82 Å and 4 Ti at 2.96 to 3.33 Å", "replaces_atom": 151, "counts_as_the_interface": true, "energy_eV": {"r2SCAN": 0.0, "HSE06": 0.0}, "electron_barrier_shift_eV": {"r2SCAN": -0.02, "HSE06": -0.04}}, {"relaxed_in": "r2SCAN", "place": "the interior of C54-TiSi₂", "sort": "in place of Ti", "height_over_the_boundary_A": 7.6, "neighbours": "10 Si at 2.59 to 2.79 Å and 4 Ti at 3.09 to 3.32 Å", "replaces_atom": 188, "counts_as_the_interface": false, "energy_eV": {"r2SCAN": -0.15, "HSE06": -0.16}}], "change_in_an_electrons_potential_energy": {"about": "In r²SCAN, with the dopant on that lowest site: the median over the other atoms in slices of 4 Å, against the deep atoms of Si.", "height_over_the_boundary_A": [-30, -27, -23, -18, -14, -10, -6, -1, 2, 6, 9, 14], "eV": [0.0, 0.0, 0.0, 0.0, 0.0, 0.0, 0.0, 0.0, -0.01, -0.01, 0.02, 0.03]}, "structures": {"about": "Cartesian positions in Å, both relaxed in r²SCAN. The doped one has the lowest site at the interface, and began from PET-MAD's relaxed structure. Atoms count from 1.", "cell": [[-7.6993, 0.0, 0.0], [1.9248, -10.0016, 0.0], [0.0, 0.0, 59.6042]], "boundary_z": 38.16, "held_atoms": [1, 2, 8, 9, 15, 16, 22, 23, 29, 30, 36, 37, 43, 44, 45, 46, 47, 48, 181, 182, 183, 184, 185, 186, 205, 206, 207, 208, 209, 210], "clean": ["Si -0.005 -6.665 7.995", "Si -5.780 -5.554 8.754", "Si -5.777 -5.553 11.109", "Si -3.852 -4.442 11.896", "Si -3.850 -4.442 14.253", "Si -1.925 -3.331 15.039", "Si -1.923 -3.331 17.396", "Si -1.930 -3.331 7.995", "Si -0.005 -2.219 8.755", "Si -0.002 -2.219 11.110", "Si -5.777 -1.108 11.897", "Si -5.774 -1.108 14.254", "Si -1.925 -9.999 15.041", "Si -1.922 -9.998 17.399", "Si -3.855 -6.665 7.995", "Si -1.930 -5.553 8.755", "Si -1.927 -5.553 11.110", "Si -0.002 -4.443 11.897", "Si 0.000 -4.442 14.254", "Si -5.774 -3.331 15.040", "Si -5.772 -3.331 17.397", "Si -5.780 -3.331 7.995", "Si -3.855 -2.220 8.755", "Si -3.852 -2.219 11.110", "Si -1.927 -1.108 11.897", "Si -1.925 -1.108 14.254", "Si 1.925 -9.999 15.040", "Si 1.927 -9.998 17.398", "Si 1.920 -9.999 7.996", "Si -3.855 -8.887 8.755", "Si -3.852 -8.887 11.110", "Si -1.927 -7.776 11.897", "Si -1.925 -7.776 14.254", "Si 0.000 -6.665 15.041", "Si 0.003 -6.665 17.399", "Si -1.930 -9.999 7.996", "Si -0.005 -8.887 8.755", "Si -0.002 -8.887 11.110", "Si -5.777 -7.776 11.897", "Si -5.775 -7.776 14.254", "Si -3.849 -6.665 15.040", "Si -3.847 -6.664 17.398", "H -0.006 -6.665 6.500", "H -1.930 -3.330 6.500", "H -3.855 -6.665 6.500", "H -5.780 -3.330 6.500", "H 1.920 -9.999 6.501", "H -1.930 -9.998 6.501", "Si 0.002 -2.221 18.182", "Si 0.005 -2.221 20.539", "Si -5.770 -1.110 21.323", "Si -5.767 -1.110 23.679", "Si -1.918 -10.000 24.461", "Si -3.841 0.002 26.814", "Si 0.009 -8.898 27.601", "Si 0.013 -8.905 29.954", "Si -5.770 -7.782 30.723", "Si 0.003 -8.887 18.186", "Si 0.005 -8.887 20.544", "Si -5.769 -7.776 21.330", "Si -5.766 -7.776 23.689", "Si -3.843 -6.662 24.479", "Si -3.843 -6.660 26.840", "Si -1.912 -5.556 27.627", "Si -1.909 -5.555 29.989", "Si 0.002 -4.428 30.797", "Si -3.847 -2.221 18.183", "Si -3.844 -2.221 20.540", "Si -1.919 -1.110 21.326", "Si -1.917 -1.111 23.683", "Si 0.009 0.000 24.467", "Si -7.688 -0.001 26.822", "Si -3.839 -8.890 27.604", "Si -3.837 -8.890 29.958", "Si -1.905 -7.797 30.741", "Si -3.847 -8.887 18.184", "Si -3.845 -8.887 20.542", "Si -1.921 -7.775 21.329", "Si -1.920 -7.774 23.686", "Si 0.007 -6.666 24.473", "Si 0.008 -6.667 26.831", "Si -5.773 -5.549 27.622", "Si -5.778 -5.544 29.981", "Si -3.842 -4.434 30.739", "Si -5.771 -5.554 18.186", "Si -5.769 -5.553 20.544", "Si -3.844 -4.442 21.332", "Si -3.841 -4.440 23.691", "Si -1.914 -3.332 24.478", "Si -1.910 -3.331 26.839", "Si 0.013 -2.216 27.630", "Si 0.019 -2.213 29.995", "Si -5.746 -1.100 30.770", "Si -1.922 -5.553 18.185", "Si -1.920 -5.552 20.543", "Si 0.005 -4.442 21.329", "Si 0.008 -4.442 23.688", "Si -5.767 -3.329 24.475", "Si -5.765 -3.327 26.835", "Si -3.836 -2.214 27.612", "Si -3.829 -2.212 29.968", "Si -1.910 -1.112 30.788", "Si -5.774 -7.790 33.065", "Si -3.840 -6.678 33.782", "Si -3.822 -6.613 36.098", "Si -1.895 -5.645 37.032", "Si -0.009 -4.413 33.170", "Si -5.750 -3.319 33.932", "Si -5.720 -3.273 36.301", "Si -3.899 -2.225 37.466", "Si -1.898 -7.793 33.095", "Si 0.013 -6.664 33.854", "Si 0.045 -6.677 36.198", "Si -5.753 -5.545 36.970", "Si -3.858 -4.438 33.085", "Si -1.975 -3.354 33.979", "Si -1.959 -3.311 36.371", "Si 0.027 -2.187 37.013", "Si -5.744 -1.105 33.135", "Si -3.814 -0.003 33.952", "Si -3.743 -0.004 36.336", "Si 0.174 -8.879 37.071", "Si -1.901 -1.131 33.165", "Si -5.744 -9.991 33.901", "Si -5.620 -9.974 36.257", "Si -3.748 -8.755 37.034", "Ti -0.585 -0.309 39.518", "Ti -2.727 -4.400 39.128", "Si -2.671 -1.862 39.653", "Si -5.151 -3.692 39.618", "Si -0.505 -2.902 39.192", "Si -5.870 -1.144 39.292", "Ti -2.636 -8.344 41.699", "Ti -6.647 -2.582 41.297", "Si -4.844 -9.995 41.819", "Si -1.324 -1.669 41.788", "Si -4.409 -0.908 41.263", "Si -0.223 -9.242 41.332", "Ti 1.183 -6.410 44.045", "Ti -2.875 -0.623 43.548", "Si -1.046 -8.055 44.082", "Si -3.338 -9.756 44.017", "Si 1.277 -8.969 43.523", "Si -4.125 -7.315 43.566", "Ti 0.369 -5.284 39.558", "Ti -1.804 -9.588 38.938", "Si -1.866 -6.865 39.484", "Si -4.200 -8.688 39.406", "Si 0.282 -7.881 39.244", "Si -4.886 -6.035 39.141", "Ti -3.541 -3.333 41.757", "Ti -5.676 -7.571 41.178", "Si -5.774 -5.000 41.865", "Si -0.390 -6.683 41.729", "Si -3.433 -5.894 41.279", "Si -1.154 -4.240 41.383", "Ti 0.225 -1.395 44.049", "Ti -1.895 -5.629 43.549", "Si -2.006 -3.050 44.100", "Si -4.299 -4.763 44.017", "Si 0.313 -3.971 43.532", "Si -5.082 -2.299 43.587", "Ti -2.744 -4.474 46.310", "Ti -4.871 -8.693 45.804", "Si -4.969 -6.126 46.361", "Si 0.439 -7.808 46.278", "Si -2.665 -7.044 45.759", "Si -0.352 -5.357 45.844", "Ti -6.671 -2.546 48.572", "Ti -1.094 -6.762 48.063", "Si -1.200 -4.192 48.609", "Si -3.480 -5.863 48.547", "Si -6.568 -5.115 48.041", "Si -4.277 -3.416 48.095", "Ti -2.899 -0.589 50.856", "Ti -5.016 -4.821 50.359", "Si -5.063 -2.253 50.893", "Si 0.284 -3.974 50.809", "Si -2.791 -3.169 50.309", "Si -0.483 -1.494 50.405", "Ti -4.902 -8.685 53.062", "Ti -1.255 -2.908 52.556", "Si -1.350 -0.335 53.104", "Si -3.643 -2.025 53.033", "Si -6.732 -1.256 52.513", "Si -2.514 -9.568 52.584", "Ti -1.781 -9.472 46.307", "Ti -5.828 -3.692 45.814", "Si -5.926 -1.121 46.362", "Si -0.515 -2.813 46.288", "Si -3.613 -2.041 45.768", "Si -1.316 -0.356 45.839", "Ti -5.710 -7.545 48.574", "Ti -2.056 -1.761 48.064", "Si -0.240 -9.191 48.608", "Si -4.445 -0.860 48.547", "Si -7.531 -0.113 48.039", "Si -3.319 -8.417 48.092", "Ti -1.937 -5.592 50.855", "Ti -4.053 -9.821 50.362", "Si -4.098 -7.254 50.894", "Si 1.243 -8.979 50.807", "Si -1.828 -8.170 50.308", "Si 0.481 -6.492 50.409", "Ti -5.864 -3.684 53.062", "Ti -0.293 -7.909 52.556", "Si -0.388 -5.336 53.104", "Si -2.681 -7.026 53.033", "Si -5.769 -6.257 52.513", "Si -3.476 -4.567 52.584"], "doped": ["Si -0.005 -6.665 8.018", "Si -5.780 -5.554 8.778", "Si -5.779 -5.555 11.133", "Si -3.854 -4.445 11.920", "Si -3.854 -4.447 14.277", "Si -1.929 -3.336 15.063", "Si -1.928 -3.338 17.420", "Si -1.930 -3.331 8.019", "Si -0.005 -2.219 8.779", "Si -0.004 -2.221 11.134", "Si -5.779 -1.110 11.921", "Si -5.778 -1.112 14.278", "Si -1.929 -10.003 15.065", "Si -1.928 -10.005 17.423", "Si -3.855 -6.665 8.019", "Si -1.930 -5.553 8.778", "Si -1.929 -5.555 11.133", "Si -0.005 -4.445 11.920", "Si -0.004 -4.447 14.277", "Si -5.778 -3.336 15.064", "Si -5.777 -3.338 17.421", "Si -5.780 -3.331 8.019", "Si -3.855 -2.220 8.778", "Si -3.854 -2.221 11.133", "Si -1.930 -1.110 11.921", "Si -1.929 -1.112 14.278", "Si 1.921 -10.004 15.065", "Si 1.921 -10.005 17.423", "Si 1.920 -9.999 8.019", "Si -3.855 -8.887 8.779", "Si -3.854 -8.889 11.134", "Si -1.929 -7.778 11.921", "Si -1.929 -7.780 14.278", "Si -0.004 -6.670 15.065", "Si -0.003 -6.671 17.423", "Si -1.930 -9.999 8.019", "Si -0.005 -8.887 8.778", "Si -0.005 -8.889 11.133", "Si -5.779 -7.778 11.921", "Si -5.778 -7.780 14.278", "Si -3.854 -6.670 15.064", "Si -3.853 -6.671 17.422", "H -0.006 -6.665 6.523", "H -1.930 -3.330 6.524", "H -3.855 -6.665 6.524", "H -5.780 -3.330 6.524", "H 1.920 -9.999 6.524", "H -1.930 -9.998 6.524", "Si -0.003 -2.228 18.206", "Si -0.003 -2.231 20.564", "Si -5.777 -1.120 21.348", "Si -5.777 -1.123 23.704", "Si -1.927 -10.013 24.485", "Si -3.852 -0.015 26.838", "Si -0.002 -8.916 27.626", "Si 0.000 -8.928 29.980", "Si -5.784 -7.802 30.744", "Si -0.003 -8.895 18.210", "Si -0.003 -8.897 20.569", "Si -5.776 -7.786 21.356", "Si -5.776 -7.788 23.714", "Si -3.853 -6.675 24.505", "Si -3.854 -6.676 26.866", "Si -1.923 -5.572 27.654", "Si -1.923 -5.574 30.016", "Si -0.014 -4.446 30.827", "Si -3.853 -2.228 18.207", "Si -3.852 -2.230 20.564", "Si -1.927 -1.121 21.351", "Si -1.926 -1.124 23.708", "Si -0.001 -0.014 24.492", "Si -7.698 -0.018 26.847", "Si -3.849 -8.907 27.629", "Si -3.848 -8.909 29.983", "Si -1.916 -7.817 30.766", "Si -3.853 -8.895 18.209", "Si -3.853 -8.897 20.566", "Si -1.929 -7.785 21.354", "Si -1.929 -7.786 23.711", "Si -0.003 -6.679 24.499", "Si -0.003 -6.684 26.858", "Si -5.785 -5.565 27.649", "Si -5.793 -5.563 30.008", "Si -3.856 -4.453 30.765", "Si -5.777 -5.561 18.210", "Si -5.776 -5.563 20.568", "Si -3.852 -4.452 21.356", "Si -3.851 -4.453 23.716", "Si -1.924 -3.345 24.503", "Si -1.921 -3.348 26.863", "Si 0.001 -2.233 27.656", "Si 0.006 -2.233 30.021", "Si -5.758 -1.120 30.794", "Si -1.928 -5.561 18.209", "Si -1.927 -5.562 20.567", "Si -0.002 -4.453 21.354", "Si -0.001 -4.456 23.713", "Si -5.777 -3.343 24.500", "Si -5.776 -3.343 26.860", "Si -3.847 -2.231 27.637", "Si -3.841 -2.231 29.992", "Si -1.923 -1.136 30.818", "Si -5.790 -7.814 33.084", "Si -3.855 -6.704 33.797", "Si -3.841 -6.641 36.109", "Si -1.917 -5.696 37.056", "Si -0.028 -4.435 33.202", "Si -5.767 -3.339 33.958", "Si -5.754 -3.288 36.326", "Si -3.946 -2.257 37.522", "Si -1.909 -7.818 33.120", "Si 0.001 -6.686 33.881", "Si 0.034 -6.703 36.225", "Si -5.764 -5.561 36.984", "Si -3.876 -4.461 33.111", "Si -1.997 -3.384 34.022", "Si -1.995 -3.351 36.420", "Si -0.011 -2.201 37.027", "Si -5.757 -1.126 33.158", "Si -3.826 -0.029 33.978", "Si -3.748 -0.030 36.360", "Si 0.168 -8.906 37.090", "Si -1.914 -1.161 33.198", "Si -5.756 -10.014 33.922", "Si -5.626 -9.993 36.275", "Si -3.753 -8.778 37.051", "Ti -0.578 -0.336 39.526", "Ti -2.733 -4.402 39.132", "Si -2.662 -1.871 39.668", "Si -5.138 -3.690 39.629", "Si -0.519 -2.925 39.197", "Si -5.878 -1.153 39.258", "Ti -2.629 -8.343 41.721", "Ti -6.657 -2.580 41.296", "Si -4.836 -9.997 41.827", "Si -1.326 -1.657 41.802", "Si -4.436 -0.918 41.227", "Si -0.221 -9.246 41.343", "Ti 1.191 -6.406 44.049", "Ti -2.879 -0.622 43.552", "Si -1.043 -8.048 44.090", "Si -3.335 -9.747 44.022", "Si 1.270 -8.967 43.529", "Si -4.123 -7.309 43.569", "Ti 0.372 -5.290 39.587", "Ti -1.812 -9.611 38.950", "Si -1.854 -6.863 39.507", "Si -4.202 -8.697 39.426", "Si 0.281 -7.901 39.250", "Si -4.890 -6.043 39.148", "W -3.544 -3.329 41.770", "Ti -5.678 -7.559 41.190", "Si -5.791 -5.000 41.878", "Si -0.398 -6.689 41.736", "Si -3.461 -5.901 41.259", "Si -1.141 -4.222 41.410", "Ti 0.219 -1.399 44.044", "Ti -1.900 -5.615 43.546", "Si -2.012 -3.042 44.117", "Si -4.297 -4.756 44.035", "Si 0.311 -3.977 43.544", "Si -5.071 -2.305 43.617", "Ti -2.742 -4.470 46.306", "Ti -4.869 -8.684 45.807", "Si -4.963 -6.119 46.373", "Si 0.440 -7.803 46.284", "Si -2.659 -7.041 45.766", "Si -0.349 -5.358 45.846", "Ti -6.673 -2.540 48.571", "Ti -1.092 -6.759 48.070", "Si -1.200 -4.186 48.610", "Si -3.479 -5.857 48.549", "Si -6.569 -5.109 48.045", "Si -4.280 -3.415 48.094", "Ti -2.900 -0.587 50.856", "Ti -5.016 -4.820 50.361", "Si -5.064 -2.252 50.894", "Si 0.284 -3.971 50.809", "Si -2.793 -3.166 50.314", "Si -0.483 -1.494 50.407", "Ti -4.902 -8.685 53.062", "Ti -1.255 -2.908 52.556", "Si -1.350 -0.335 53.104", "Si -3.643 -2.025 53.033", "Si -6.732 -1.256 52.513", "Si -2.514 -9.568 52.584", "Ti -1.780 -9.467 46.308", "Ti -5.829 -3.689 45.808", "Si -5.932 -1.114 46.367", "Si -0.512 -2.804 46.293", "Si -3.623 -2.033 45.771", "Si -1.312 -0.349 45.841", "Ti -5.710 -7.542 48.572", "Ti -2.060 -1.758 48.064", "Si -0.240 -9.189 48.611", "Si -4.446 -0.855 48.549", "Si -7.533 -0.108 48.044", "Si -3.317 -8.416 48.095", "Ti -1.938 -5.590 50.853", "Ti -4.053 -9.820 50.362", "Si -4.099 -7.252 50.897", "Si 1.242 -8.978 50.807", "Si -1.832 -8.169 50.309", "Si 0.483 -6.491 50.412", "Ti -5.864 -3.684 53.062", "Ti -0.293 -7.909 52.556", "Si -0.388 -5.336 53.104", "Si -2.681 -7.026 53.033", "Si -5.769 -6.257 52.513", "Si -3.476 -4.567 52.584"]}, "notes_on_the_results": {"warnings": ["In r²SCAN a site in the first atomic layer of C54-TiSi₂ is only 0.09 eV over the interface's lowest and gives a shift of +0.14 eV, so the shift hangs on which is taken.", "In r²SCAN W lies lower inside C54-TiSi₂ than on any site that was found at the interface."]}, "run_times": ["r²SCAN relaxation in our DFT code, 15 runs (210 to 211 atoms): 251 to 394 s each on 16 vCPUs (AMD EPYC).", "search of the dopant's sites with the learned potential PET-MAD (210 atoms): 620 s on 16 vCPUs (Intel Xeon).", "r²SCAN single point in our DFT code, 18 runs (2 to 211 atoms): 3 to 647 s each on 16 vCPUs (AMD EPYC, Intel Xeon).", "HSE06 single point in our DFT code, 4 runs (210 atoms): 381 to 688 s each on 60 vCPUs (Intel Xeon).", "HSE06 single point in our DFT code, 4 runs (210 atoms): 208 to 325 s each on 32 vCPUs (AMD EPYC).", "r²SCAN relaxation in our DFT code, 3 runs (630 atoms): 1,255 to 1,731 s each on 60 vCPUs (Intel Xeon).", "run in our DFT code that needed a larger machine (630 atoms): 992 s on 60 vCPUs (Intel Xeon).", "r²SCAN single point in our DFT code, 3 runs (630 atoms): 330 to 897 s each on 60 vCPUs (AMD EPYC, Intel Xeon).", "r²SCAN band edges of a bulk crystal in our DFT code, 2 runs (2 atoms): 5 s each on 16 vCPUs (AMD EPYC).", "HSE06 band edges of a bulk crystal in our DFT code (2 atoms): 7 s on 16 vCPUs (AMD EPYC)."]}